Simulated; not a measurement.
{"formula": "Zr6ZnN", "space_group": "P-1", "property": "Bader charges", "method": {"name": "r²SCAN, with Bader's analysis of the density", "program": "our DFT code", "known_error": "In our tests on over 100 crystals, our DFT code's and VASP's mean charges of an element differed by 0.01 e in the median, and by about 0.3 e at most, in perchlorates, where our DFT code's match a calculation with all the electrons."}, "notes": ["Sites are numbered by element in the order of the structure's list, and are given only where an element's atoms differ by 0.05 e or more.", "A Bader charge is not an oxidation state: in a salt it's usually smaller, and in an alloy it also counts how the atoms share the space.", "Our own script averages the atoms' charges, and gives any maximum of the density on a bond between two like atoms of a non-metal or metalloid to those atoms.", "Electrons between the atoms, as in an electride, count as an atom's unless the density has a maximum there."], "values": {"mean_charges_e": {"Zr": 0.58, "Zn": -1.51, "N": -1.95}, "charges_of_unlike_sites_e": {"Zr1": 0.22, "Zr2": 0.59, "Zr3": 0.92}, "mean_basin_volumes_Å3": {"Zr": 20.3, "Zn": 24.1, "N": 12.1}}, "structure": {"cell": {"a": 5.088, "b": 5.783, "c": 5.929, "alpha": 80.92, "beta": 66.72, "gamma": 89.62}, "sites": [["Zr", "2i", 0.1016, 0.6293, 0.7521], ["Zr", "2i", 0.2643, 0.1782, 0.4853], ["Zr", "2i", 0.4353, 0.7097, 0.1575], ["Zn", "1a", 0, 0, 0], ["N", "1h", 0.5, 0.5, 0.5]], "relaxed_in": "r²SCAN", "starting_structure": "a calculated one from the Alexandria database"}, "ground_state": {"method": "r²SCAN", "program": "our DFT code", "energy_above_hull_meV_per_atom": 113, "magnetic_order": "none"}, "run_times": {"this_property": ["Our DFT code, r²SCAN single point with Bader charges (8 atoms, 640 k-points): 34 s on 16 vCPUs (AMD EPYC)."]}}